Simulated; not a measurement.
{"formula": "Ba3SrTa2O9", "space_group": "P6_3/mmc", "property": "effective masses", "method": {"name": "r²SCAN without spin–orbit coupling or phonons, as the bare bands' conductivity masses, averaged over each edge's carriers at 300 K", "program": "The DFT code and BoltzTraP2 26.3.1", "known_error": "We have no test on bands as narrow as its holes', whose masses depend strongly on the functional, and whose real carriers often hop as small polarons, while in our tests the electrons' masses of 12 semiconductors were 8% off HSE06's."}, "notes": ["A carrier's mass is the harmonic mean over directions.", "The distance to the next band is the least at one k-point, among the states within 0.1 eV of the edge.", "Spin–orbit coupling on its heavy atoms can change the masses markedly.", "The remaining notes are on the crystal's structure and ground state.", "A real form can lie above another if it is made at high pressure or temperature. DFT can also misrank two forms, as r²SCAN puts rutile above anatase, and hcp Co above bcc.", "In a wide-gap oxide of Ti, V, Nb, Ta, Mo or W, the gap in r²SCAN is typically 0 to 15% below the measured edge of absorption, by our tests."], "structure": {"cell": {"a": 6.025, "c": 15.852}, "sites": [["Ba", "2b", 0, 0, 0.25], ["Ba", "4f", "1/3", "2/3", 0.1237], ["Sr", "2a", 0, 0, 0], ["Ta", "4f", "1/3", "2/3", 0.6564], ["O", "6h", 0.5178, 0.0356, 0.25], ["O", "12k", 0.1731, 0.3462, 0.6021]], "relaxed_in": "r²SCAN", "starting_structure": "a calculated one from the Materials Project"}, "values": {"electron_mass_mₑ": 1.6, "electron_masses_by_direction_mₑ": {"in the ab plane": 1.6, "along c": 1.7}, "electron_density_of_states_mass_mₑ": 2.7, "effective_density_of_conduction_states_at_300_K_per_cm3": 1.1e+20, "conduction_bottom_at": "Γ", "distance_to_the_next_conduction_band_eV": 0.0, "hole_mass_mₑ": 3.3, "hole_masses_by_direction_mₑ": {"in the ab plane": 2.3, "along c": 38}, "hole_density_of_states_mass_mₑ": 3.7, "effective_density_of_valence_states_at_300_K_per_cm3": 1.8e+20, "valence_top_at": "Γ", "distance_to_the_next_valence_band_eV": 0.0}, "ground_state": {"method": "r²SCAN", "program": "dft", "energy_above_hull_meV_per_atom": 15, "magnetic_order": "none"}, "notes_on_the_results": {"notes": ["The remaining notes are on the crystal's structure and ground state.", "The crystal lies 15 meV per atom above another structure of this formula, a measured one (COD 2020162) in space group P6_3/m."]}, "run_times": {"this_property": ["r²SCAN single point with band energies, 6 runs (30 atoms, 32 k-points): from 11 s (bands at 16 k-points) to 74 s (bands at 320 k-points) on 16 vCPUs (AMD EPYC), summing to 4.0 min.", "BoltzTraP2, band interpolation and Boltzmann transport (30 atoms, 15 bands, 308 irreducible k-points): 12 s on 4 vCPUs (AMD EPYC).", "Together these used 65 vCPU-minutes."]}}